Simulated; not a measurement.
{"formula": "RaSrMn2O6", "space_group": "P6_3/mmc", "property": "refractive index and optical absorption", "method": {"name": "r²SCAN+U by independent particles, moved to HSE06's gap, without excitons, local fields, phonons or spin–orbit coupling", "program": "dft", "known_error": "We have no test on magnets, and in our tests on 54 other crystals with direct gaps over 1.2 eV, it missed the refractive index measured below the gap by 3% on average."}, "notes": ["In a magnet one shift for all transitions is crude, and those within an ion's own shell, which colour many such crystals, are missing.", "Spin–orbit coupling, which is left out, narrows the band gap by an estimated 0.08 eV, and may move the onsets by as much.", "The onsets share the error of HSE06's gap. In our tests on 44 magnetic insulators of 3d metals, HSE06 missed the measured gap, mostly an edge of absorption, by 0.7 eV on average, and was usually too wide.", "The remaining notes are on the crystal's structure and ground state.", "Nearly all the compounds of Ra from which the hull is built are copies of like elements' compounds, so a missing competing phase is likelier than usual.", "In our tests on oxides, the gap in r²SCAN with a U missed measured ones by 0.5 eV on average, and was about as often too wide as too narrow.", "r²SCAN+U can choose the wrong magnetic order, or give one to a crystal that really has none."], "structure": {"cell": {"a": 5.64, "c": 9.128}, "sites": [["Ra", "2a", 0, 0, 0], ["Sr", "2c", "1/3", "2/3", 0.25], ["Mn", "4f", "1/3", "2/3", 0.6113], ["O", "6g", 0.5, 0, 0], ["O", "6h", 0.812, 0.624, 0.25]], "relaxed_in": "r²SCAN+U (U = 1.7 eV on Mn)", "starting_structure": "a guess, made by putting other elements into another crystal's structure, with its cell estimated from like compounds, by learned potentials and a fit to DFT's volumes"}, "values": {"refractive_index_at_long_wavelengths": 2.31, "electronic_permittivity": 5.34, "refractive_index_at_589_nm": 2.43, "refractive_index_at_589_nm_by_polarisation": {"across c": 2.39, "along c": 2.52}, "birefringence_at_long_wavelengths": 0.111, "birefringence_at_589_nm": 0.137, "abbe_number": 14, "onset_of_direct_absorption_at_1_per_μm_eV": 3.59, "onset_above_band_gap_eV": 0.11, "onset_of_direct_absorption_at_10_per_μm_eV": 3.83, "direct_absorption_at_589_nm_per_μm": 0, "efficiency_of_an_ideal_solar_cell_0.5_μm_thick_by_direct_absorption_percent": 1.0}, "ground_state": {"method": "r²SCAN+U", "program": "dft", "energy_above_hull_meV_per_atom": 31, "magnetic_order": "antiferromagnetic"}, "notes_on_the_results": {"notes": ["Every transition is moved up by 1.18 eV, which makes the least direct gap 3.48 eV, as in HSE06. That is also its band gap.", "The transition across r²SCAN+U's least direct gap, at Γ, is forbidden or nearly so: its Kane energy 2|p|²/m is under 0.01 eV. The first transition at that point whose mean Kane energy is 1 eV or more lies 0.39 eV higher.", "Some polarisation reaches 1 per μm at 3.55 eV, and at 3.69 eV all of them do, a spread of 0.14 eV. By axis, it is first reached at 3.69 eV across c and 3.55 eV along c.", "Up to 10 eV, the mean ε₂, smoothed by 0.1 eV, has 6 peaks, of which the lowest in energy and the most prominent are 7.4 at 4.2 eV, 7.3 at 5.0 eV, 6.2 at 6.0 eV and 4.2 at 9.6 eV."]}, "run_times": {"this_property": ["HSE06 single point with band energies (20 atoms, 32 k-points, bands at 2 k-points, spin-polarised): 57 s on 32 vCPUs (Intel Xeon).", "r²SCAN+U single point with independent-particle optics, 2 runs (20 atoms, 196 k-points, spin-polarised): 36 s (1 k-point for the optics, 68 empty bands) and 13 min (97 empty bands, k·p interpolation between the k-points) on 16 vCPUs.", "Together these used 4.1 vCPU-hours."]}}